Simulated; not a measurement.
{"formula": "RuSi", "space_group": "Immm", "property": "surface energy and work function", "of": {"face": "(1 1 0)", "termination": "Si, with 2 Ru at 0.62 Å beneath it as cut"}, "method": {"name": "r²SCAN on a slab", "program": "dft", "known_error": "In our r²SCAN tests, work functions were 0.2 eV too low on average and up to 0.7 (37 faces of 16 crystals), and five elements' mean surface energies within 21% of measurement; compounds' are untested."}, "notes": ["The surface stress is rough: in our test on one face of a metal, it went from 0.8 to 1.9 N/m with the mesh and the thickness.", "The cut breaks 19.1 Ru–Ru (2.94 to 2.95 Å), 19.1 Ru–Si (2.47 Å) and 4.8 Si–Si (2.56 Å) bonds per nm², for the two new faces together.", "The slab is bare and stoichiometric. A learned potential (PET-OMat) chose its cut and starting positions, from which r²SCAN relaxed it. A reconstruction may have been missed, and no other thickness was tried."], "structure": {"cell": {"a": 2.939, "b": 4.988, "c": 7.247}, "sites": [["Ru", "4i", 0, 0, 0.2909], ["Si", "4g", 0, 0.2436, 0]], "relaxed_in": "r²SCAN", "starting_structure": "a calculated one from the Alexandria database", "slab": {"atoms": 24, "thickness_A": 15.2, "surface_cell": {"a": 4.64, "b": 4.64, "gamma": 102.8}}}, "values": {"surface_energy_J_per_m2": 1.84, "work_function_eV": 5.01, "tensile_surface_stress_averaged_over_directions_N_per_m": 1.2, "outer_atoms_move_out_from_slab_middle_A": {"Si": -0.12}}, "ground_state": {"method": "r²SCAN", "program": "dft", "energy_above_hull_meV_per_atom": 45, "magnetic_order": "none"}, "notes_on_the_results": {"notes": ["The remaining notes are on the crystal's structure and ground state.", "The crystal lies 45 meV per atom above another structure of this formula, one from the Materials Project in space group P2_13."]}, "run_times": {"this_property": ["The learned potential PET-OMat, first guess at the structure, which DFT may not use (4 atoms): 8 s on 4 vCPUs (AMD EPYC).", "The learned potential PET-OMat, screening and relaxations of candidate slabs, 3 runs (at most 112 atoms): from 24 s (1 face) to 1.7 min (13 faces) on 16 vCPUs (AMD EPYC), summing to 2.6 min.", "r²SCAN relaxation in a fixed cell, 3 runs (cell with vacuum): from 14 s (16 atoms, 104 k-points, 4 steps) to 23 s (24 atoms, 64 k-points, 4 steps) on 16 vCPUs (AMD EPYC), summing to 60 s.", "r²SCAN single point, 3 runs (cell with vacuum): from 18 s (16 atoms, 209 k-points) to 25 s (24 atoms, 144 k-points) on 16 vCPUs (AMD EPYC), summing to 67 s.", "r²SCAN single point, 3 runs (4 atoms): from 30 s (3,744 k-points) to 85 s (5,776 k-points) on 4 vCPUs (AMD EPYC), summing to 2.6 min.", "Together these used 86 vCPU-minutes.", "These runs were for 3 cuts of its faces together."]}}